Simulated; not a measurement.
{"formula": "Sr4NpN5", "space_group": "I4", "property": "band gap", "method": {"name": "HSE06, without phonons or spin–orbit coupling, but for the values that name the coupling", "program": "dft", "known_error": "In our three tests on gaps that end in an empty f level, HSE06 without spin–orbit coupling lay 0 to 1.1 eV above the measured optical gap."}, "notes": ["HSE06's band edges were sought on its k-mesh, at points where the ground state's bands lie at or near their edges, and where its own levels pointed to a narrower gap. So a place that symmetry doesn't fix is usually taken from those bands, and is only rough.", "The change that spin–orbit coupling makes to the gap is from HSE06 made self-consistent with it.", "Coordinates of k are in the reciprocal axes of the conventional cell."], "structure": {"cell": {"a": 8.142, "c": 5.252}, "sites": [["Sr", "8c", 0.1036, 0.2948, 0], ["Np", "2a", 0, 0, 0.4877], ["N", "2a", 0, 0, 0.0678], ["N", "8c", 0.0772, 0.2429, 0.5017]], "relaxed_in": "r²SCAN", "starting_structure": "a calculated one from the Alexandria database"}, "values": {"band_gap_eV": 2.3, "gap_type": "indirect", "valence_top_at": "zone-boundary point k = (0.5, 0.5, 0)", "conduction_bottom_at": "near k = (1, 0, 0.2)", "least_direct_gap_eV": 2.45, "least_direct_gap_at": "zone-boundary point k = (1, 0, 0)", "band_gap_with_spin_orbit_eV": 1.95, "least_direct_gap_with_spin_orbit_eV": 2.15}, "ground_state": {"method": "r²SCAN", "program": "dft", "energy_above_hull_meV_per_atom": 0, "band_gap_eV": 0.92, "band_gap_with_spin_orbit_eV": 0.68, "magnetic_order": "none"}, "run_times": {"this_property": ["HSE06 single point with band energies, 2 runs (10 atoms): 45 s (24 k-points, bands at 3 k-points) and 3.8 min (5×5×5 k-mesh, bands at 5 k-points) on 16 vCPUs (Intel Xeon).", "HSE06+SOC single point with band energies (10 atoms, 24 k-points, bands at 3 k-points): 3.5 min on 16 vCPUs (Intel Xeon).", "Together these used 2.2 vCPU-hours."]}}